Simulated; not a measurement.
{"formula": "ScPSe3S", "space_group": "P-1", "property": "point defect", "of": {"defect": "interstitial Se"}, "method": {"name": "r²SCAN+rVV10 supercell at one k-point, searched from several starting structures in PBEsol, corrected for its size, and set against HSE06's band edges", "program": "VASP 6.6.1, with our DFT code for the band edges and the permittivity, and pydefect 0.10.1 for the correction"}, "notes": ["Charges from +2 to −2 were calculated, in a supercell of 48 atoms whose images lie 10.5 Å apart. There, at one mean-value k-point, away from Γ, VASP relaxed 22 defect structures with PBEsol, and then, with r²SCAN+rVV10, the best at each charge that the defect held. A relaxation stops, often at its first step in the second functional, once it is predicted to gain under 4 meV more in the first or 8 meV in the second, and that gain is counted. One that runs out of steps may have up to 50 meV left. The size correction (after Kumagai and Oba) uses a static permittivity of 5.7 to 13.4 by axis.", "The remaining notes are on the crystal's structure and ground state.", "The gap in r²SCAN+rVV10 is typically 20 to 30% too narrow, by our tests."], "caution": "Some of these results are doubtful; see the notes after them.", "values": {"host_band_gap_eV": 2.0, "stable_charges": [2, 1, 0], "further_charges_may_be_stable": true, "transition_levels": [{"charges": "+2/+1", "above_valence_band_eV": 0.53, "below_conduction_band_eV": 1.47}, {"charges": "+1/0", "above_valence_band_eV": 0.74, "below_conduction_band_eV": 1.26}], "formation_energy_with_fermi_level_at_valence_band_top_eV": {"+2": 0.03, "+1": 0.56, "0": 1.3}, "formation_energy_with_fermi_level_in_mid_gap_eV": 1.3, "growth_for_these_energies": {"favours_the_defect": "most", "chemical_potentials_from_elements_at_0_K_eV": {"Se": -0.01}, "in_equilibrium_with": ["solid P₂Se₇ (structure by analogy)", "solid P₂Se₃ (structure by analogy)"]}, "unpaired_electrons": {"+2": 0, "+1": 1, "0": 0}, "capture_of_a_carrier": {"charge_before": 1, "captures": "electron", "zero_phonon_line_eV": 1.26, "relaxation_energy_eV": 0.45, "mean_phonon_energy_meV": 22, "huang_rhys_factor": 20.2, "classical_barrier_to_nonradiative_capture_eV": 0.37, "emission_peak_if_radiative_eV": 0.82, "emission_width_at_300_K_eV": 0.37}}, "structure": {"cell": {"a": 6.499, "b": 6.728, "c": 6.955, "alpha": 84.63, "beta": 89.45, "gamma": 78.54}, "sites": [["Sc", "2i", 0.2114, 0.1869, 0.0653], ["P", "2i", 0.3133, 0.7764, 0.8094], ["Se", "2i", 0.0642, 0.0531, 0.7401], ["Se", "2i", 0.119, 0.5439, 0.787], ["Se", "2i", 0.4127, 0.2636, 0.374], ["S", "2i", 0.4138, 0.7886, 0.0874]], "relaxed_in": "r²SCAN+rVV10", "starting_structure": "a calculated one from the Open Quantum Materials Database"}, "ground_state": {"method": "r²SCAN+rVV10", "program": "our DFT code", "energy_above_hull_meV_per_atom": 5, "magnetic_order": "none"}, "notes_on_the_results": {"notes": ["Aligned by the mean electrostatic potential, HSE06's valence-band top lies 0.27 eV below r²SCAN+rVV10's, and its conduction-band bottom 0.31 eV above r²SCAN+rVV10's, whose gap is 1.42 eV with the supercell's settings. Unless it is said below, a deep level stays put while those edges move, so its depth changes by that edge's shift.", "It isn't clear whether one of its orbitals shifts with a band edge from r²SCAN to HSE06, which leaves its acceptor level (between 1.58 and 2.00 eV above the valence-band top) unsettled.", "At a charge of −2, it has 1 Se at 2.38 Å, 1 P at 2.61 Å, 1 Sc at 2.76 Å and 1 S at 2.82 Å, and one Se atom has moved 1.0 Å away from it. At a charge of 0, it has 4 Se at 2.51 to 2.95 Å. At a charge of +1, with one unpaired electron and 68% of the atoms' spin on two Se, it has 3 Se at 2.52 to 2.82 Å. At a charge of +2, it has 3 Se at 2.39 to 2.85 Å.", "These energies put the crystal 5 meV per atom above its competing phases of other formulas, which is within the functional's error, so it is taken as level with them, which narrows the chemical potentials' range or fixes them. From its element at 0 K, whatever else that would form, it costs 0.01 eV less.", "At a charge of +1 the defect can capture an electron from the conduction-band bottom, which frees 1.26 eV. The atoms then move, by 4.9 amu^½ Å in mass-weighted distance, and give 0.45 eV to phonons, so the emission peaks at 0.82 eV. Of that relaxation, 0.06 eV is the correction for the cell's size, mostly for the ions' polarisation beyond it. The motion and its forces are only those within the cell. By the forces that set off that motion, the phonons' mean energy is 22 meV, and so the Huang–Rhys factor is 20. That makes the band 0.23 eV wide at half its height in the cold, and 0.37 eV at 300 K. The two states' parabolas cross 0.37 eV up, which is the classical barrier to capture without light. Any error in HSE06's gap passes into these energies. Stiff modes rule the phonons' mean energy, so the Huang–Rhys factor is a lower bound. In our tests in GaN, this method's emission peaks were 0.15 to 0.9 eV too low.", "At a charge of −2 at least one starting structure didn't settle, or rearranged the whole cell, and is left out. Not every starting structure settled in the search for a distortion that traps a hole at a charge of −2, so a lower state at a charge of −1 may have been missed.", "The energy at a charge of −2 turns on whether one of its orbitals shifts with a band edge from r²SCAN to HSE06, so neither that nor its levels are settled. The charge −1 misses being stable by 0.13 eV. But its electron is taken to move with the conduction-band bottom from r²SCAN to HSE06, which adds 0.31 eV, while those at −2 aren't, in much the same structure. So it may be stable, and its energy and levels aren't settled. Whether a charge more negative than 0 is stable isn't known, since that turns on an energy that this method can't give.", "These numbers aren't settled, and are only for information. With the Fermi level at the valence-band top, the formation energy came out at 3.19 eV at a charge of −1 and 4.83 eV at −2. Counted from the valence-band top, the runs put the level (0/−2) at 1.76 eV.", "The charge +1 is stable by only 0.10 eV, which is within this method's error, so it may not be stable at all. Each charge's spin was chosen at a k-point that splits degenerate levels, and in PBEsol unless another came close there, so a higher one may be the true one. Only its likeliest places were calculated, so a lower one may have been missed. Only the nearest neighbours are listed, so longer bonds may be left out."], "on_the_method": {"known_error": "This sort of defect wasn't checked systematically, but donors' levels deeper than 0.1 eV were 0.4 eV from measured ones on average, and anion vacancies' 0.6 eV; formation energies were 0.5 eV off for Schottky and Frenkel pairs, nearly all in halides, and a like calculation of neutral oxygen vacancies was 0.8 eV off."}}, "run_times": {"this_property": ["Our DFT code, r²SCAN single point (12 atoms, 36 k-points): 13 s on 4 vCPUs (AMD EPYC).", "Our DFT code, r²SCAN single point (12 atoms, 144 k-points): 13 s on 16 vCPUs (AMD EPYC).", "Our DFT code, r²SCAN single point with band energies (12 atoms, 36 k-points, bands at 101 k-points): 11 s on 16 vCPUs (AMD EPYC).", "Our DFT code, r²SCAN single point with band energies (12 atoms, 36 k-points, bands at 22 k-points): 18 s on 4 vCPUs (AMD EPYC).", "Our DFT code, HSE06 single point with band energies (12 atoms, 60 k-points, bands at 2 k-points): 2.8 min on 32 vCPUs (Intel Xeon).", "Our DFT code, r²SCAN single point with band energies (12 atoms, 72 k-points, bands at 4 k-points): 15 s on 4 vCPUs (AMD EPYC).", "Our DFT code, r²SCAN DFPT Γ-point phonons, permittivity and Born charges with their ground state (12 atoms, 60 k-points, further k-points of its own for the field's response): 69 s on 16 vCPUs (AMD EPYC).", "pydefect, finite-size charge corrections, 20 runs: 2 to 3 s each on 4 vCPUs (AMD EPYC), summing to 41 s.", "Its runs, timed or not, include those on the perfect crystal, and any on an element, but not those behind its hull of competing phases."]}}